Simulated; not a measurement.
{"formula": "Zn2Sn2Sb3As", "space_group": "C2", "property": "electronic permittivity and Born charges", "method": {"name": "HSE06 perturbation theory, with the ions held, on the structure from r²SCAN+rVV10", "program": "dft", "known_error": "In our tests of HSE06 on 19 crystals without moments, the electronic permittivity was typically 2% from the measured one, and at worst 35% too low."}, "notes": ["The structure's stability wasn't tested in HSE06.", "The remaining notes are on the crystal's structure and ground state.", "With spin–orbit coupling a gap in r²SCAN+rVV10 is usually too narrow, so it needn't be nearer the real one than the gap without."], "caution": "Some of these results are doubtful; see the notes after them.", "structure": {"cell": {"a": 13.814, "b": 6.173, "c": 6.169, "beta": 116.41}, "sites": [["Zn", "4c", 0.1188, 0, 0.8542], ["Sn", "4c", 0.1221, 0.5256, 0.3826], ["Sb", "2a", 0, 0.2395, 0], ["Sb", "4c", 0.2496, 0.2633, 0.7794], ["As", "2b", 0, 0.7847, 0.5]], "relaxed_in": "r²SCAN+rVV10", "starting_structure": "a calculated one from the Open Quantum Materials Database"}, "values": {"electronic_permittivity": null, "refractive_index": null, "principal_refractive_indices": null, "birefringence": null, "reflectance_below_the_gap": null, "electronic_polarisability_Å3_per_formula_unit": null, "electronic_permittivity_tensor": null, "born_charges_e": null}, "ground_state": {"method": "r²SCAN+rVV10", "program": "dft", "energy_above_hull_meV_per_atom": 11, "magnetic_order": "none"}, "notes_on_the_results": {"notes": ["The numbers that follow are only as calculated, and are too unsure to count as results. The response to a field didn't converge with the k-points of our usual mesh, and no finer one was run.", "Electronic permittivity ε∞, with the ions held: 12.51 along b, and from 12.06 to 13.18 in the plane of a and c, with a mean of 12.58. Well below the gap and above the vibrations, the mean gives a refractive index of 3.547, and the birefringence is 0.158.", "Born charges in e, as means over directions: Zn +1.81, Sn +1.82 (principal values +1.67, +1.81 and +1.97), Sb1 −1.63 (principal values −2.35, −1.62 and −0.91), Sb2 −1.65 (principal values −2.37, −1.41 and −1.18), As −2.32 (principal values −2.66, −2.21 and −2.08).", "Where the gap without exact exchange is narrow or closed, as it is here, HSE06's electronic permittivity can be far off.", "Spin–orbit coupling closes the gap in r²SCAN+rVV10, so these values, which leave it out, may be far off.", "The remaining notes are on the crystal's structure and ground state.", "In r²SCAN+rVV10, a gap as narrow as this crystal's is often half the real one, or less."]}, "run_times": {"this_property": ["HSE06 single point (8 atoms, 32 k-points): 17 s on 16 vCPUs (AMD EPYC).", "HSE06 DFPT permittivity and Born charges with their ground state (8 atoms, 32 k-points): 18 min on 16 vCPUs (AMD EPYC).", "Together these used 4.8 vCPU-hours."]}}